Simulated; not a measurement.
{"formula": "MnAl5", "space_group": "P6_322", "property": "magnetic ground state among collinear orders", "method": {"name": "r²SCAN", "program": "dft", "known_error": "On metals of V to Ni other than oxides and halides in our tests, it told rightly whether a magnet has a net moment or is an antiferromagnet in 82 of 96, made strong magnets' net moments 14% too large on average, and gave moments to 13 of 22 that have no magnetic order. Its competing phases and elements may have used any of our builds. Put on one zero, their energies agreed within 0.13 meV per atom in nine of ten, but about one magnetic run in fifty ended in another state."}, "notes": ["The moments are spins alone, and a site's is that within a sphere whose radius is about 0.4 of its atom's shortest bond.", "A label such as Al1 counts that element's sites, in the structure's order.", "Plain r²SCAN's moments in the antiferromagnetic metals that we tested were about right where the measured ones are large, but 1 to 2 μB too high where those are about 2 μB or less. Plain r²SCAN also gives moments, small or large, to many metals that have no magnetic order."], "caution": "Some of these results are doubtful; see the notes after them.", "values": {"magnetic_order": "antiferromagnetic", "kind_of_order_is_decided_in_this_method": true, "net_moment_μB_per_formula_unit": 0.0, "site_moments_μB": {"Mn": [2.98, -2.98], "Al1": [0.04, -0.04], "Al3": [0.03, -0.03, 0.0]}, "list_of_orders": [{"order": "the ground state's order (spins opposed in 2/3 of the Mn–Mn pairs at 4.79 Å, 1/3 at 5.24 Å and all at 7.10 Å)", "energy_meV_per_magnetic_atom": -167}, {"order": "spins opposed in 2/3 of the Mn–Mn pairs at 4.79 Å, 2/3 at 5.24 Å and none at 7.10 Å", "energy_meV_per_magnetic_atom": -155}, {"order": "spins opposed in 2/3 of the Mn–Mn pairs at 4.79 Å, half at 5.24 Å and half at 7.10 Å", "energy_meV_per_magnetic_atom": -132}, {"order": "spins opposed in 2/3 of the Mn–Mn pairs at 4.79 Å, 2/3 at 5.24 Å and 1/3 at 7.10 Å", "energy_meV_per_magnetic_atom": -114}, {"order": "parallel spins", "energy_meV_per_magnetic_atom": 0}]}, "structure": {"cell": {"a": 4.81, "c": 8.942}, "sites": [["Mn", "2c", "1/3", "2/3", 0.25], ["Al", "2b", 0, 0, 0.25], ["Al", "2d", "1/3", "2/3", 0.75], ["Al", "6g", 0.6592, 0, 0]], "relaxed_in": "r²SCAN", "starting_structure": "a calculated one from the Open Quantum Materials Database"}, "ground_state": {"method": "r²SCAN", "program": "dft", "energy_above_hull_meV_per_atom": 43}, "notes_on_the_results": {"notes": ["By their coarse meshes of k-points, the list's energies can be several meV off.", "Spins are opposed in 2/3 of the Mn–Mn pairs at 4.81 Å and in 1/3 at 5.26 Å. The spins form (100) layers 1.4 to 2.8 Å apart, two up and two down.", "This is the lowest state found from 13 collinear starts. The list's distances and energies, per Mn, are from rougher runs with fewer k-points, on the structure relaxed from parallel spins. With the two compared states relaxed and with the full k-points, this state lies 175 meV per Mn below parallel spins. The list leaves out further states, from −113 up.", "In its magnetic order, a distortion strains the crystal by up to 0.8% and shifts atoms by up to 0.01 Å, which is averaged out in the structure that is given."]}}